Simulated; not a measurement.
{"formula": "TiVCoAl", "space_group": "F-43m", "property": "band gap and magnetic moments under pressure", "method": {"name": "r²SCAN, from cells of slightly less and more volume with the shape and atoms relaxed, at 0 K", "program": "dft", "known_error": "In our tests of r²SCAN on nine mostly stiff crystals without moments, the gap's dE/d ln V was on average 1.0 eV from the measured one and its dE/dP 7 meV per GPa, though a soft crystal's error per GPa can be many times that, and those tests say nothing of a magnet's slopes."}, "notes": ["The remaining notes are on the crystal's structure and ground state.", "r²SCAN puts the magnetic metals Cr, Fe and Co too low in energy beside many of their compounds, so one that has been made can seem unstable, most of all where that element is among its competing phases.", "In an intermetallic compound, boride, carbide or silicide of a transition metal, the gap in r²SCAN can be too wide as well as too narrow.", "r²SCAN can choose the wrong magnetic order, or give one to a crystal that really has none."], "caution": "Some of these results are doubtful; see the notes after them.", "structure": {"cell": {"a": 6.008}, "sites": [["Ti", "4a", 0, 0, 0], ["V", "4c", 0.25, 0.25, 0.25], ["Co", "4d", 0.75, 0.75, 0.75], ["Al", "4b", 0.5, 0.5, 0.5]], "relaxed_in": "r²SCAN", "starting_structure": "a calculated one from the Open Quantum Materials Database"}, "values": {"gap_slope_with_pressure_meV_per_GPa": -7.8, "gap_slope_with_log_volume_eV": 1.2, "least_direct_gap_slope_with_log_volume_eV": null, "log_moment_slope_with_log_volume": 1.12, "hydrostatic_bulk_modulus_GPa": 154}, "ground_state": {"method": "r²SCAN", "program": "dft", "energy_above_hull_meV_per_atom": 31, "band_gap_eV": 0.73, "magnetic_order": "ferromagnetic"}, "notes_on_the_results": {"notes": ["With 2% less and more volume (steps of 0.02 in ln V), and the shape and atoms relaxed, in the same magnetic order, the pressure changes by +3.23 and −2.93 GPa, which is a bulk modulus of 154 GPa.", "The r²SCAN gap changes by −23 meV when squeezed and by +25 meV when stretched, so dE/d ln V is 1.20 eV and dE/dP is −7.8 meV per GPa.", "The least direct gap changes by −29 meV when squeezed and by +38 meV when stretched. Those make no single slope. The squeezed side alone gives a dE/d ln V of 1.43 eV and the stretched side 1.88, and neither counts as a result.", "The integral of the spin density's size, which is 0.91 μB per atom, changes by −1.97% when squeezed and by +2.52% when stretched, so d ln m/d ln V is 1.12. The net moment doesn't change."]}, "run_times": {"this_property": ["r²SCAN relaxation in a fixed cell, 3 runs (4 atoms, 9×9×9 k-mesh, spin-polarised, 1 step): 10 to 12 s each on 4 vCPUs (Intel Xeon), summing to 32 s.", "r²SCAN single point with band energies, 3 runs (4 atoms, 9×9×9 k-mesh, bands at 35 k-points, spin-polarised): 9 to 11 s each on 4 vCPUs (Intel Xeon), summing to 31 s.", "Together these used 4.2 vCPU-minutes."]}}